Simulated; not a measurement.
{"formula": "Na3Y2MoO6", "space_group": "C2/m", "property": "effective masses", "method": {"name": "r²SCAN+U without spin–orbit coupling or phonons, as the bare bands' conductivity masses, averaged over each edge's carriers at 300 K", "program": "The DFT code and BoltzTraP2 26.3.1"}, "notes": ["A carrier's mass is the harmonic mean over directions.", "The distance to the next band is the least at one k-point, among the states within 0.1 eV of the edge.", "The moments are held in their order, which a real crystal may have lost at 300 K. Another order, even of nearly the same energy, can halve or double a heavy mass.", "Values are capped at 50 mₑ. A heavier mass is only rough, and the interpolation's noise can make it far too light.", "These masses can depend strongly on the U, and with the same U two codes differed by a quarter in one of our tests. Real carriers in such a crystal may hop as small polarons, which are left out.", "The remaining notes are on the crystal's structure and ground state.", "The gap in r²SCAN+U may be too narrow, but a U on Mo or W can also open a gap in a crystal that is really a metal.", "r²SCAN+U can choose the wrong magnetic order, or give one to a crystal that really has none."], "caution": "Some of these results are doubtful; see the notes after them.", "structure": {"cell": {"a": 5.751, "b": 9.965, "c": 5.795, "beta": 109.12}, "sites": [["Na", "2a", 0, 0, 0], ["Na", "4g", 0, 0.3407, 0], ["Y", "4h", 0, 0.167, 0.5], ["Mo", "2d", 0, 0.5, 0.5], ["O", "4i", 0.2471, 0, 0.712], ["O", "8j", 0.2321, 0.3388, 0.714]], "relaxed_in": "r²SCAN+U (U = 2.7 eV on Mo)", "starting_structure": "a calculated one from the Alexandria database"}, "values": {"electron_mass_mₑ": 1.5, "electron_masses_by_direction_mₑ": {"along b": 0.99, "along a": 1.0, "normal to the ab plane": "over 50"}, "electron_density_of_states_mass_mₑ": 4.5, "effective_density_of_conduction_states_at_300_K_per_cm3": 2.4e+20, "distance_to_the_next_conduction_band_of_its_spin_eV": 0.34, "hole_mass_mₑ": 11, "hole_masses_by_direction_mₑ": {"along b": 7.2, "along a": 7.5, "normal to the ab plane": "over 50"}, "hole_density_of_states_mass_mₑ": 19, "effective_density_of_valence_states_at_300_K_per_cm3": 2e+21, "distance_to_the_next_valence_band_of_its_spin_eV": 0.0}, "ground_state": {"method": "r²SCAN+U", "program": "dft", "energy_above_hull_meV_per_atom": 22, "magnetic_order": "antiferromagnetic"}, "notes_on_the_results": {"notes": ["Electrons: 0.99 mₑ along b, 1.00 along a and 50 normal to the ab plane, with a harmonic mean of 1.47. Their density-of-states mass, with all bands and valleys, is 4.53 mₑ. At the edge's own wavevector, the next band of its spin lies 0.72 eV higher. Among the states within 0.1 eV of the edge, that vertical distance falls to about 0.34 eV.", "Holes: 7.25 mₑ along b, 7.45 along a and 860 normal to the ab plane, with a harmonic mean of 11.0. Their density-of-states mass, with all bands and valleys, is 18.6 mₑ. At the edge's own wavevector, the next band of its spin lies 0.11 eV lower. Among the states within 0.1 eV of the edge, that vertical distance falls to zero.", "The magnetic cell is twice as large as the crystal's primitive cell. That folds the bands, so the next band can be the same one, brought from another wavevector."], "on_the_method": {"known_error": "We have no test on magnets or on bands as narrow as its holes', whose masses depend strongly on the functional and the U, and whose real carriers often hop as small polarons."}}, "run_times": {"this_property": ["r²SCAN+U single point with band energies, 6 runs (24 atoms, 147 k-points, spin-polarised): from 28 s (bands at 1 k-point) to 2.6 min (bands at 320 k-points) on 16 vCPUs (Intel Xeon), summing to 7.4 min.", "BoltzTraP2, band interpolation and Boltzmann transport (24 atoms, 12 bands, 574 irreducible k-points): 9 s on 4 vCPUs (Intel Xeon).", "Together these used 2.0 vCPU-hours."]}}